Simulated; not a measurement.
{"formula": "Na2Ti3O7", "space_group": "P2_1/m", "property": "the paramagnet's gap, local moments and mass enhancement, from its d electrons' repulsion", "method": {"name": "DFT+DMFT, starting from the crystal as relaxed in r²SCAN", "program": "w2dynamics 1.1.5; Quantum ESPRESSO 7.5; TRIQS 4.0.2", "settings": {"double_counting": "following", "bands": "pbesol", "kelvin": 600, "anion_u": true}, "run_in": "PBEsol+DMFT at 600 K", "by_quantity": ["band gap: PBEsol+DMFT at 600 K, paramagnetic"], "in_general": "Dynamical mean-field theory solves open d shells' density–density repulsion by quantum Monte Carlo, without magnetic order, spin–orbit coupling or correlations between atoms. It starts from DFT, with a fixed U lowering anions' p levels. U is from linear response (±0.5 eV), and J 70% of the atom's. Gaps are mostly within 1 eV of measurement (Fe₂O₃'s is nearly doubled), γ within about threefold. Some Mott insulators stay metallic. This calculation starts from PBEsol's bands. In our tests its gaps on r²SCAN's and PBEsol's bands differed by up to about 0.8 eV, either way. On r²SCAN's its γ was lower in 9 of 10 metals, typically by 15%, and so further below measurement in 8. On r²SCAN's bands over a third of the high-spin oxides of Mn, Fe and Co didn't settle, and so got no values. On PBEsol's, the fluoride MnF₂'s gap is 2 to 4 eV too narrow. Quantum ESPRESSO gives the bands and U. TRIQS gives the orbitals and lattice sums, and w2dynamics the Monte Carlo, which TRIQS repeats. Our own scripts run the loop, fit the self-energy, and derive gaps, masses and γ.", "caveats": ["A broad band may give none, though it holds many states. The gap is found from a self-energy that is continued from imaginary frequencies, so gaps that differ by under about 0.4 eV may differ only by noise.", "Hund's coupling, the double counting and the use of a U on anions were chosen here to suit measured gaps, masses and heat capacities, perhaps including this crystal's."]}, "values": {"paramagnet's_state_by_DMFT_(insulator_semimetal_bad_metal_damped_metal_or_Fermi_liquid)": "insulator", "paramagnet's_gap_by_DMFT_in_eV": 4.3, "magnetic_ions'_share_of_the_states_at_the_poorer_edge_of_the_gap_by_DMFT_taken_as_0_if_there_is_no_gap_or_a_wide_band_sets_it_in_%": 0, "mass_enhancement_by_DMFT": null, "electronic_heat_capacity_coefficient_γ_by_DMFT_per_formula_unit_in_mJ/(mol_K²)": null, "paramagnet's_largest_lasting_local_moment_along_one_axis_by_DMFT_in_μB": 0.1, "largest_instantaneous_local_moment_along_one_axis_by_DMFT_in_μB": 1.2}, "structure": {"cell": {"a": 8.551, "b": 3.784, "c": 9.137, "beta": 101.72}, "sites": [["Na", "2e", -0.0015, 0.25, 0.1585], ["Na", "2e", 0.1811, 0.25, 0.5854], ["Ti", "2e", 0.5313, 0.25, 0.2802], ["Ti", "2e", 0.6473, 0.25, 0.985], ["Ti", "2e", 0.7496, 0.25, 0.6763], ["O", "2e", 0.3034, 0.25, 0.3171], ["O", "2e", 0.415, 0.25, 0.0436], ["O", "2e", 0.5153, 0.25, 0.7535], ["O", "2e", 0.6497, 0.25, 0.4626], ["O", "2e", 0.7189, 0.25, 0.1876], ["O", "2e", 0.8255, 0.25, 0.9087], ["O", "2e", 0.9445, 0.25, 0.6532]], "relaxed_in": "r²SCAN", "starting_structure": "a measured one from the Crystallography Open Database"}, "notes_on_the_results": {"notes": ["DFT+DMFT of the paramagnet at 600 K, by w2dynamics and TRIQS on Quantum ESPRESSO's PBEsol bands without spin. The p levels are lowered by a fixed U, from linear response in other compounds: 8 eV on O. The d shells have U from linear response and J at 70% of the free atom's: 4.6 and 0.57 eV for Ti1; 4.6 and 0.57 eV for Ti2; 4.6 and 0.57 eV for Ti3.", "The paramagnet is an insulator, with a gap of 4.3 eV, where the bands have a gap of 3.7 eV. In their nearest 0.5 eV, the main bodies of states are 1% Ti1 d, 1% Ti2 d and 3% Ti3 d on the filled side and 49% Ti1 d, 26% Ti2 d and 16% Ti3 d on the empty one.", "Ti1's d shell holds 1.56 electrons with its share of the bonds (1.79 in the bands), and that number fluctuates by ±0.94. Electrons in each orbital, lowest level first (x lies along a, and z at right angles to a and b): t₂g 0.22; t₂g 0.28; t₂g 0.29; eg (dx²−y²) 0.37; eg 0.40.", "Ti1's moment is 1.18 μB at any instant, as a root mean square along one axis, and 0.06 μB of that lasts rather than being screened. Its d states peak at about −4.8, +2.7 and +4.6 eV from the middle of the gap.", "Ti2's d shell holds 1.56 electrons with its share of the bonds (1.80 in the bands), and that number fluctuates by ±0.94. Electrons in each orbital, lowest level first (x lies along a, and z at right angles to a and b): dyz 0.25; mixed 0.27; dxy 0.27; mixed 0.37; mixed 0.40.", "Ti2's moment is 1.19 μB at any instant, as a root mean square along one axis, and 0.00 μB of that lasts rather than being screened. Its d states peak at about +2.8 and +5.2 eV from the middle of the gap.", "Ti3's d shell holds 1.61 electrons with its share of the bonds (1.85 in the bands), and that number fluctuates by ±0.95. Electrons in each orbital (x lies along a, and z at right angles to a and b): dyz 0.20; dxz 0.31; dxy 0.34; mixed 0.36; mixed 0.41.", "Ti3's moment is 1.20 μB at any instant, as a root mean square along one axis, and 0.00 μB of that lasts rather than being screened. Its d states peak at about +3.5 and +5.8 eV from the middle of the gap. Peaks that lie over 1 eV away are rough, and may merge. A broad band may give none, though it holds many states. The gap is found from a self-energy that is continued from imaginary frequencies, so gaps that differ by under about 0.4 eV may differ only by noise."]}, "run_times": {"this_calculation": ["Quantum ESPRESSO, DFPT@PBEsol linear-response Hubbard U with its ground state (24 atoms, 3 perturbed atoms, coarse k- and q-meshes): 18 min on 16 vCPUs (AMD EPYC)."]}}